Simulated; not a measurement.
{"property": "capture of carriers at a defect's level", "host": "α-Al₂O₃", "formula": "Al2O3", "space_group": "R-3c", "defect": "an interstitial Fe", "symbol": "Fe_i", "level": "(-1/-2)", "series": ["Capture at the levels of Fe_i in α-Al₂O₃", "Capture at the (-1/-2) level of Fe_i in α-Al₂O₃, alone and with a neighbouring defect", "Capture at the (-1/-2) level of interstitials in α-Al₂O₃", "Capture at the (-1/-2) level of interstitial Fe, in several hosts"], "method": "Every value is calculated by DFT, and not measured, in our plane-wave PAW DFT code. Each is under its method's name: the screened hybrid HSE06; DD-r²SCAN, which is r²SCAN with a share of 1/ε∞ = 0.322 of unscreened exact exchange; the middle-range hybrid HISS; or plain r²SCAN, whose gap is too narrow. The cell has 190 sites, on r²SCAN's lattice, with one mean-value k-point and smooth cutoffs centred on 510 eV (HSE06 and HISS) and 540 eV (DD-r²SCAN and r²SCAN). Each charge's start came from a search of many sites, shapes and spins in r²SCAN and HSE06. HSE06 relaxed those starts. To find two states that a downhill path joins, one charge's structure is then given the other charge and relaxed. Each method relaxed both states at those spins, and followed each along the line through the minima, with closed shells kept unpolarised. Lower electronic states were searched for at both minima's structures, and not at the other points. The points take a looser SCF tolerance than the default, which moved a test's energy by under 0.2 meV. Where the carrier leaves its orbital on the defect, the difference of the two curves is extended as a straight line. Levels have Kumagai and Oba's correction (Phys. Rev. B 89, 195205), and count from that method's own band edges. The ions beyond the cell are added, as a second vibration that a point charge displaces, to the relaxation energies, Huang–Rhys factors, light, barriers and cross-sections. Cross-sections follow Alkauskas, Yan and Van de Walle (Phys. Rev. B 90, 075202), on each method's anharmonic curves. All take HSE06's electron–phonon coupling with the bands within 26 meV of the edge, uncorrected for the cell's charge, and a point charge's Sommerfeld factor at HSE06's harmonic mean mass. That analysis is by our own code. There is no spin–orbit coupling, dispersion term, vibrational entropy or narrowing of the gap by vibrations.", "lab_check": {"result": "This kind missed most of the marks that were set before it was compared with measurements. Only its levels passed. The figures are HSE06's, mostly for Si, Ge and GaN, and no gate oxide or silicon nitride was checked.", "levels": "Passed in HSE06 and DD-r²SCAN, and missed in the other two. 55 of 57 were found, and missed by 0.13 eV on average (10% of the gap), and by up to 0.67. DD-r²SCAN's missed by 0.13, HISS's by 0.18 and r²SCAN's by 0.28. Differences within a host missed by 0.14 eV, which is 90% of their mean size, though those over 0.2 eV had the right sign in 93% of pairs. The only three in oxides (Ga₂O₃ and ZnO) were all about 0.4 eV too shallow (34 to 71% of their depth). HSE06's gaps of GaN and AlN are 8% too narrow, and the other hybrids' 5 to 16% too wide. Oxides' gaps may be further off.", "relaxation_energies": "Missed. 20 were too large by 0.17 eV on average (53% of the measured mean), as an offset and not a factor, and the other hybrids' were larger still. In GaN about 0.07 eV of that comes from how the measured ones are defined. Changes within a host were good to 28%, and those over 0.1 eV had the right sign in 96% of pairs. Ten phonon energies were 37% too low, largely as they leave out the ions beyond the cell.", "light": "Missed. All 16 energies were too low, by 0.45 eV on average (17%; DD-r²SCAN's missed by 12% and HISS's by 11%) and by up to 1.3 in ZnO, though changes over 0.2 eV within a host all had the right sign. Ten widths in GaN were within 11% on average, but their order was unreliable.", "cross_sections": "Missed badly. 30 of 44 got a value. The 16 that release under three times their relaxation energy were off by a median factor of 10, and by up to 10⁵. The other 14 were off by a median factor of about 6,000, and by up to 10¹⁰ or more, nearly all too low, as were all 7 at attractive centres.", "barriers": "Missed. The cross-sections' own had a value for only 11, which missed by 0.02 eV on average, or as much as their size. Of the 16 classical barriers on the curves, 8 were under 0.1 eV, and the rest were 0.12 to 2.3 eV. So a high barrier or a small cross-section here doesn't show that the real capture is slow."}, "known_error": "A random sample, of 69 levels of 25 defects, was repeated in HSE06 in a cell about twice as large, at one k-point. In gaps over 2 eV the levels moved by 0.3% of the gap on average, the relaxation energies by 1.5% of their mean and the barriers by 5% of theirs. In narrower gaps those were 1.3%, 7% and 27%, the last mostly in a few cases. Cross-sections typically moved under twofold, but at worst by over 10⁵ (in Ge). By the later, fuller set of those repeats, about one in nine distances between the minima, and one in seven Huang–Rhys factors, moved by 10% or more. Searching 26 crossings in all coordinates changed their barriers by about 20% of their mean, and lowered 5 by over 0.1 eV. In a small cell, VASP's HSE06 repeated 172 sums of the two relaxation energies to 0.3% of their mean in the wider gaps, and to 0.5% in the narrower. In one more it ended in another electronic state, and was 55% higher. A barrier that rests on an extended curve is rough. Searching 47 defects again, with three times the random moves, found a state that was over 0.1 eV lower at 5 of their 154 stable charges (3%), all in oxides.", "definitions": "Q is the mass-weighted distance along the straight line from the higher charge's minimum (x = 0) to the lower's (x = 1). A charge's relaxation energy is its energy at the other's structure above its own minimum. Its phonon energy is from the cell's curvature along Q about that minimum, and its Huang–Rhys factor counts the phonons in its relaxation. A barrier on the curves is the least classical energy at which the two states meet, with the carrier at its band's edge. Tunnelling or a crossing off the line can make a real activation energy far lower, and a repulsive centre's field adds to it. Marcus's is (released − λ)²/4λ, for the mean relaxation energy λ, where the two are within twofold. A capture is inverted if it releases more than the final charge's relaxation energy. Light's energies are vertical ones, between the level and that band's edge. They're given where they lie in the gap and both charges keep the carrier on the defect, and don't show that it glows. A width is at half height, for a Gaussian. It takes one vibration along the line for all those in the cell, and so is narrower than they would give wherever soft and stiff ones both take part. A cross-section is for direct capture by many phonons alone, into one final structure, and is the coefficient over √(3kT/m), with the density-of-states mass. It leaves out capture through excited or hydrogen-like states, other vibrations, Auger capture and light, so a real one can be far larger. The carrier is taken to be in its band, though many oxides trap holes by themselves. A host's atom between the sites, with an empty site beside it, has sometimes just swung aside by about 1 Å, with its bonds whole. A small v is a vacancy.", "notes_with_values_in_HSE06_unless_they_name_another_method": ["Some of these results are doubtful; see the notes after them."], "band_gap_eV": {"HSE06": 8.11, "DD-r²SCAN": 10.15, "HISS": 9.45, "r²SCAN": 7.15}, "level_above_valence_band_eV": {"HSE06": 7.14, "DD-r²SCAN": 8.12, "HISS": 7.91, "r²SCAN": 6.51}, "distance_between_the_minima_u½Å": {"HSE06": 6.23, "DD-r²SCAN": 6.38, "HISS": 6.39, "r²SCAN": 6.06}, "longest_move_of_an_atom_Å": {"HSE06": 0.65, "DD-r²SCAN": 0.69, "HISS": 0.67, "r²SCAN": 0.64}, "part_of_each_relaxation_energy_from_ions_beyond_the_cell_eV": 0.39, "states": [{"charge": -1, "net_spin_μB": 1, "structure_in_HSE06": "One Fe lies between the sites, with 3 O at 1.86 to 2.08 Å and 4 Al at 2.14 to 2.39 Å. Of the host's other atoms, these have drawn apart: Al–O from 1.97 to 2.74 Å.", "relaxation_energy_eV": {"HSE06": 1.76, "DD-r²SCAN": 1.53, "HISS": 1.76, "r²SCAN": 1.84}, "phonon_energy_meV": {"HSE06": 41, "DD-r²SCAN": 38, "HISS": 41, "r²SCAN": 42}, "Huang_Rhys_factor": {"HSE06": 37.0, "DD-r²SCAN": 33.0, "HISS": 37.0, "r²SCAN": 38.0}}, {"charge": -2, "net_spin_μB": 2, "structure_in_HSE06": "One O lies between the sites, with 4 Al at 1.76 to 1.88 Å and 2 O at 2.11 to 2.21 Å. One Fe lies between the sites, with 5 O at 2.12 to 2.36 Å and 4 Al at 2.14 to 2.39 Å. A 4-fold site of O is empty, 1.38 Å from the O and 1.62 Å from the Fe. Those two atoms are 2.75 Å apart. Of the host's other atoms, these have drawn apart: O–Al from 1.97 to 2.56 Å.", "relaxation_is_a_rough_one_from_an_extended_curve_in": "HSE06, DD-r²SCAN, HISS and r²SCAN", "relaxation_energy_eV": {"HSE06": 2.61, "DD-r²SCAN": 2.78, "HISS": 2.8, "r²SCAN": 2.29}, "phonon_energy_meV": {"HSE06": 43, "DD-r²SCAN": 44, "HISS": 44, "r²SCAN": 43}, "Huang_Rhys_factor": {"HSE06": 56.0, "DD-r²SCAN": 58.0, "HISS": 59.0, "r²SCAN": 48.0}}], "electron_capture": {"reaction": "Fe_i(-1) + e⁻ → Fe_i(-2)", "centre": "repulsive", "energy_released_eV": {"HSE06": 0.98, "DD-r²SCAN": 2.03, "HISS": 1.54, "r²SCAN": 0.64}, "barrier_rests_on_an_extended_curve_in": "HSE06, DD-r²SCAN and r²SCAN", "Marcus's_barrier_eV": {"HSE06": 0.17, "DD-r²SCAN": 0.0, "HISS": 0.06, "r²SCAN": 0.25}, "absorbed_light_that_frees_the_carrier_eV": {"HSE06": 2.73, "DD-r²SCAN": 3.56, "HISS": 3.3, "r²SCAN": 2.47}, "doubts_on_the_cross_section": "The coupling was taken at a minimum beyond the stretch over which the curves follow one orbital, so it may be another orbital's.", "direct_multiphonon_cross_section_at_300_K_cm²": {"HSE06": 2.4e-24, "DD-r²SCAN": 4.6e-17, "HISS": 7.4e-21, "r²SCAN": "under 1e-24"}, "its_range_among_the_hybrids_in_decades": 7.3, "in_HSE06": {"coupling_eV_per_u½Å": 0.081, "coupling_taken_at": "Fe_i(-2)", "Sommerfeld_factor_at_300_K": 0.011, "coefficient_at_300_K_cm³_per_s": 4.4e-17, "cross_section_cm²": {"150 K": "under 1e-24", "450 K": 2.3e-21}}}, "hole_capture": {"reaction": "Fe_i(-2) + h⁺ → Fe_i(-1)", "centre": "attractive", "energy_released_eV": {"HSE06": 7.14, "DD-r²SCAN": 8.12, "HISS": 7.91, "r²SCAN": 6.51}, "barrier_rests_on_an_extended_curve_in": "DD-r²SCAN, HISS and r²SCAN", "barrier_on_the_curves_eV": {"HSE06": "not found, as the level stops moving", "DD-r²SCAN": "over 2.5", "HISS": "over 2.5", "r²SCAN": "over 2.5"}, "Marcus's_barrier_eV": {"HSE06": "over 2.5", "DD-r²SCAN": "over 2.5", "HISS": "over 2.5", "r²SCAN": 2.41}, "emitted_light_eV": {"HSE06": 5.38, "DD-r²SCAN": 6.59, "HISS": 6.15, "r²SCAN": 4.68}, "doubts_on_the_cross_section": "The coupling was taken at a minimum beyond the stretch over which the curves follow one orbital, so it may be another orbital's. An attractive centre often captures much faster through its hydrogen-like states.", "direct_multiphonon_cross_section_at_300_K_cm²": {"DD-r²SCAN": "under 1e-24", "HISS": "under 1e-24", "r²SCAN": "under 1e-24"}, "in_HSE06": {"coupling_eV_per_u½Å": 0.0043, "coupling_taken_at": "Fe_i(-2)", "Sommerfeld_factor_at_300_K": 31.0}}, "agreement_between_methods": {"the_level_lies": {"in the gap's upper half": "HSE06, DD-r²SCAN, HISS and r²SCAN"}, "the_lower_barrier_on_the_curves_is": {"the electron's": "DD-r²SCAN, HISS and r²SCAN"}, "the_electron's_capture_is": {"not inverted": "HSE06, DD-r²SCAN, HISS and r²SCAN"}, "the_hole's_capture_is": {"inverted": "HSE06, DD-r²SCAN, HISS and r²SCAN"}, "range_of_λ_among_the_hybrids_as_percent_of_its_mean": 6}, "atoms_in_HSE06": {"orbital_that_takes_the_carrier": "By Löwdin's projections at x = 0.5 and one k-point, which can make like atoms differ, it has 27% on Fe1 (mostly d), 14% on O1 (mostly p), 11% on Al2 (mostly p), 10% on Al1 (mostly p) and 5% on Al3 (mostly p), and 2% on the half of the atoms that is furthest from the defect.", "bonds_and_near_distances_that_change_most_Å_from_-1_to_-2": ["O1–Fe1 1.858 → 2.753", "O1–Al5 2.670 → 1.844", "O5–Fe1 2.910 → 2.360", "O6–Al2 2.040 → 2.465", "Al3–O4 1.980 → 2.310", "O4–Fe1 2.531 → 2.202"], "columns": "atom | place at x = 0, in Å from the defect's middle | move to x = 1, in Å | moments at x = 0 and 1, in μB | Bader charges likewise", "nearest_atoms": ["Fe1 | 0.00 0.00 0.00 | -0.32 0.46 -0.01 | 1.13 1.95 | -0.63 -1.06", "O1 | 0.17 -0.84 -1.65 | -0.12 -0.37 -0.52 | -0.01 -0.02 | -1.63 -1.78", "O2 | 1.11 1.00 1.31 | 0.11 -0.07 0.04 | 0.00 0.03 | -1.70 -1.73", "O3 | -1.39 -0.62 1.43 | -0.03 -0.03 0.04 | 0.00 0.03 | -1.68 -1.69", "Al1 | 1.90 -0.87 0.47 | -0.15 0.20 -0.04 | -0.05 -0.02 | 2.45 2.38", "Al2 | -0.51 -2.06 -0.38 | 0.12 0.25 -0.20 | -0.06 -0.03 | 2.46 2.37", "Al3 | -0.58 0.80 -2.03 | 0.03 -0.23 -0.10 | 0.01 -0.02 | 2.56 2.48", "Al4 | -0.56 0.85 2.16 | 0.04 -0.07 0.08 | 0.00 0.01 | 2.57 2.57", "O4 | 0.21 2.31 -1.02 | 0.05 0.06 0.08 | 0.02 0.03 | -1.73 -1.70", "O5 | -1.46 2.20 1.22 | 0.04 -0.05 0.00 | 0.00 0.03 | -1.73 -1.72", "O6 | -1.23 -3.22 1.14 | -0.03 -0.04 0.08 | 0.00 0.00 | -1.73 -1.72", "Al5 | -0.50 -1.95 -3.98 | 0.10 0.03 0.17 | 0.00 0.00 | 2.59 2.59"]}, "curves_in_HSE06": {"columns": "x | Q in u½Å | the cell's energy in eV above its own minimum, of Fe_i(-1) | of Fe_i(-2). Brackets mark a point that the curve leaves out, as one charge's electrons are changing their state there or before it, and a dash one that wasn't obtained.", "points": ["-0.47 | -2.90 | 2.644 | (4.396)", "-0.36 | -2.26 | 1.439 | (3.191)", "-0.25 | -1.58 | 0.633 | (2.380)", "-0.15 | -0.96 | 0.209 | (1.943)", "0.00 | 0.00 | 0.000 | (1.676)", "0.17 | 1.04 | 0.181 | (1.589)", "0.33 | 2.08 | 0.606 | 1.390", "0.50 | 3.12 | 1.027 | 1.141", "0.67 | 4.16 | (1.093) | 0.674", "0.83 | 5.19 | (1.189) | 0.195", "1.00 | 6.23 | (1.361) | 0.000", "1.15 | 7.15 | (1.735) | 0.198", "1.25 | 7.79 | (2.268) | 0.636", "1.35 | 8.44 | (3.166) | 1.446", "1.45 | 9.05 | (4.462) | 2.659"]}, "host_crystal": {"primitive_cell_Å": ["-4.7596 0.0000 0.0000", "2.3798 -4.1219 0.0000", "-2.3798 1.3740 4.3321"], "supercell_matrix": [[-2, -3, -1], [0, 2, -1], [3, 0, -1]], "nearest_image_Å": 12.7, "means_over_directions_in_r²SCAN": {"optical_permittivity": 3.1, "static_permittivity": 10.1, "mean_longitudinal_optical_phonon_meV": 108}, "masses_of_one_band_and_valley_in_HSE06": {"electron": {"density_of_states": 0.38, "harmonic_mean": 0.38}, "hole": {"density_of_states": 2.1, "harmonic_mean": 0.9}}}, "notes_on_the_results": {"notes_with_values_in_HSE06_unless_they_name_another_method": ["Fe_i(-1) is never the lowest charge (a negative U), by at least 0.49 eV: 0 and -2 are equal at 7.63 eV from the valence band's edge.", "In the search for starts Fe_i(-1) had another spin within 0.1 eV, so its spin is undecided.", "At the other charge's structure Fe_i(-1) has a lower electronic state than the one whose values are given: by 0.47 eV in HSE06 (net spin 3 μB), 0.63 eV in DD-r²SCAN (net spin 3 μB), 0.49 eV in HISS (net spin 3 μB) and 0.13 eV in r²SCAN (net spin 3 μB).", "When the lowest Fe_i(-2) was given a hole, it relaxed to a state 0.38 eV above the lowest Fe_i(-1).", "In HSE06 the level stops moving along the line before it reaches the valence band. An excited state, which an extended curve may follow, or other motions could still take it there, so this doesn't show that holes are captured slowly.", "In HSE06, DD-r²SCAN and HISS the carrier changes its orbital on the defect between the minima. The curves keep to one orbital, so barriers beyond that change are less sure.", "In HSE06, DD-r²SCAN, HISS and r²SCAN an atom moves by over 0.6 Å, so one straight vibration describes the change only roughly.", "In r²SCAN the curves leave out one or more points at or between the minima, from where the energy or slope breaks from their trend, so barriers beyond that are less sure."]}, "run_times": ["HSE06 relaxation and search for lower electronic states in our DFT code, 4 runs (191 atoms): 27 to 49 s each on one H100.", "HSE06 in our DFT code: both charges' relaxations, the points of both curves, and the searches for lower electronic states (191 atoms): 321 s on one H100.", "HSE06 relaxation of the perfect supercell, and band edges in the primitive cell, in our DFT code (190 atoms): 22 s on one H200.", "HSE06 electron–phonon couplings with the band edges in our DFT code (191 atoms): 80 s on one H100.", "DD-r²SCAN in our DFT code: both charges' relaxations, the points of both curves, and the searches for lower electronic states (191 atoms): 388 s on one H100.", "DD-r²SCAN relaxation of the perfect supercell, and band edges in the primitive cell, in our DFT code (190 atoms): 14 s on one H200.", "HISS in our DFT code: both charges' relaxations, the points of both curves, and the searches for lower electronic states (191 atoms): 328 s on one H100.", "HISS relaxation of the perfect supercell, and band edges in the primitive cell, in our DFT code (190 atoms): 28 s on one H200.", "r²SCAN in our DFT code: both charges' relaxations, the points of both curves, and the searches for lower electronic states (191 atoms): 1,101 s on 32 vCPUs (AMD EPYC 9755).", "r²SCAN relaxation of the perfect supercell, and band edges in the primitive cell, in our DFT code (190 atoms): 12 s on 32 vCPUs (AMD EPYC)."]}